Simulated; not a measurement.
{"formula": "Sr2Nb5O9", "space_group": "P4/mmm", "property": "core-level binding energy in X-ray photoemission", "of": {"line": "Sr 3d5/2"}, "method": {"name": "HSE06 without the valence electrons' spin–orbit coupling, with a core electron lifted to the Fermi level on one atom in a supercell of 64 atoms, and the valence electrons relaxed (ΔSCF)", "program": "dft", "known_error": "In our tests without moments, this calculation in HSE06 put 15 measured lines of elements past Ti too low by 0.4 to 2.8 eV, so only differences between one element's crystals should be set against measurements."}, "notes": ["The energies are the calculation's own, with no measured line to set their scale. In the supercell, the DFT code's search for a lower state of the electrons was off. Satellites, vibrations and surfaces are left out."], "values": {"binding_energy_from_the_fermi_level_eV": 134.19, "counted_from": "the Fermi level"}, "structure": {"cell": {"a": 4.15, "c": 12.038}, "sites": [["Sr", "2g", 0, 0, 0.1697], ["Nb", "1c", 0.5, 0.5, 0], ["Nb", "2e", 0, 0.5, 0.5], ["Nb", "2h", 0.5, 0.5, 0.3353], ["O", "1b", 0, 0, 0.5], ["O", "2f", 0, 0.5, 0], ["O", "2h", 0.5, 0.5, 0.1612], ["O", "4i", 0, 0.5, 0.3226]], "relaxed_in": "r²SCAN", "starting_structure": "a measured one from the Crystallography Open Database"}, "ground_state": {"method": "r²SCAN", "program": "dft", "energy_above_hull_meV_per_atom": 17, "magnetic_order": "none"}, "notes_on_the_results": {"notes": ["The same calculation in plain r²SCAN gives 135.46 eV. Part of that difference is the core's own, and alike in all of the element's crystals."]}, "run_times": {"this_property": ["HSE06 single point (16 atoms, 144 k-points): 90 s on 16 vCPUs (AMD EPYC).", "HSE06 ΔSCF core-level binding energy from a ground state and a spin-polarised core-hole run (64 atoms, 36 k-points): 52 min on 32 vCPUs (Intel Xeon).", "r²SCAN single point (16 atoms, 144 k-points): 12 s on 4 vCPUs (Intel Xeon).", "r²SCAN ΔSCF core-level binding energy from a ground state and a spin-polarised core-hole run (64 atoms, 36 k-points): 2.1 min on 16 vCPUs (AMD EPYC).", "Together these used 29 vCPU-hours."]}}